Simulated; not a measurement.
{"material": "amorphous Co₇₅Ti₁₄B₁₁", "nominal_atomic_percent": {"B": 11.0, "Co": 75.0, "Ti": 14.0}, "how_its_cells_were_made": "The learned potential PET-OMat-S 1.0 cooled 4 melts of about 100 atoms (starting temperature 2600 to 2900 K) at 73 to 79 K/ps, with its pressure corrected to DFT's, to 45% of their starting temperature, and then to 300 K in a few ps. VASP, in r²SCAN at one k-point, with collinear spin from a ferromagnetic start, then relaxed each glass's atoms and volume at 0 K. So fast a quench leaves more disorder than a real glass has, and the composition may really crystallise or unmix.", "cell": "Number 3 of 4. One cell's values scatter about the glass's.", "atoms_in_the_cell": {"B": 11, "Co": 75, "Ti": 14}, "structure": {"method": "A learned potential's quench, relaxed in r²SCAN by VASP.", "cubic_cell_side_angstrom": 10.328, "positions_angstrom": {"B": [[4.34, 5.41, 0.86], [8.46, 4.16, 6.44], [0.25, 1.27, 4.66], [8.21, 4.15, 9.29], [6.63, 9.69, 5.12], [6.17, 0.66, 8.77], [2.48, 1.49, 1.22], [0.55, 4.92, 0.59], [5.04, 3.88, 6.52], [1.46, 6.29, 10.17], [7.71, 6.87, 4.82]], "Co": [[4.2, 3.96, 8.37], [4.12, 0.23, 6.1], [8.45, 2.03, 1.15], [7.01, 6.79, 2.89], [9.74, 7.08, 4.68], [2.95, 4.35, 6.1], [3.53, 8.86, 1.96], [7.57, 6.06, 9.36], [5.04, 2.11, 9.75], [0.84, 1.47, 8.55], [6.05, 9.82, 7.11], [3.56, 6.76, 5.2], [1.57, 3.33, 1.42], [10.08, 9.19, 0.21], [5.09, 5.87, 6.91], [9.03, 7.69, 8.6], [2.77, 9.0, 4.89], [9.76, 3.66, 2.17], [2.73, 2.25, 9.74], [5.03, 8.58, 4.15], [10.3, 9.48, 4.39], [6.3, 2.6, 1.29], [8.1, 6.11, 6.65], [4.38, 6.76, 2.68], [10.21, 9.61, 8.26], [6.81, 4.22, 7.77], [0.23, 5.8, 2.57], [6.05, 1.23, 5.16], [1.25, 7.82, 8.93], [9.24, 2.75, 5.23], [5.95, 6.72, 0.77], [9.11, 0.96, 9.52], [4.4, 0.74, 1.27], [9.38, 3.05, 7.82], [8.73, 10.04, 1.88], [2.98, 2.15, 3.06], [1.56, 7.69, 3.54], [5.83, 4.74, 2.23], [0.5, 1.25, 0.79], [1.58, 5.73, 4.68], [3.63, 4.57, 3.64], [4.91, 6.22, 9.12], [1.52, 3.75, 8.23], [6.78, 3.4, 5.52], [9.66, 1.51, 2.99], [3.0, 2.04, 7.35], [2.06, 9.99, 7.3], [6.54, 7.62, 8.08], [2.43, 5.61, 1.97], [3.35, 7.2, 0.13], [7.76, 9.59, 8.82], [0.14, 4.86, 6.23], [9.64, 7.96, 2.43], [10.2, 0.51, 6.43], [5.94, 4.35, 10.11], [6.22, 7.71, 5.79], [4.21, 0.32, 3.64], [8.4, 0.57, 4.74], [5.95, 8.86, 1.97], [3.99, 3.37, 1.3], [4.0, 2.52, 5.25], [9.86, 6.78, 0.34], [6.87, 0.34, 0.41], [7.62, 2.89, 3.34], [2.13, 0.91, 5.1], [1.01, 2.59, 6.32], [5.48, 2.04, 7.35], [4.11, 0.3, 8.54], [7.86, 8.69, 3.84], [7.83, 8.11, 0.55], [1.45, 7.91, 1.27], [7.32, 2.39, 9.31], [9.97, 3.28, 10.07], [5.24, 2.75, 3.37], [2.68, 4.74, 10.11]], "Ti": [[2.56, 5.98, 7.9], [6.65, 0.59, 2.93], [5.77, 5.35, 4.62], [1.2, 3.43, 4.01], [8.44, 8.75, 6.33], [5.23, 8.96, 9.91], [3.96, 8.3, 7.32], [10.02, 5.48, 8.57], [7.85, 1.35, 7.04], [8.15, 5.05, 1.18], [2.29, 9.9, 10.02], [0.9, 7.82, 6.4], [8.72, 4.92, 4.19], [1.52, 10.28, 2.66]]}}, "density": {"method": "The volume that VASP's r²SCAN gave after the learned potential's quench.", "known_error": "Against 31 measured amorphous metals it was 3% high on average, and its root-mean-square error in a change was 9%.", "g_per_cm3": 7.85}}